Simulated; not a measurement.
{"formula": "In2S3", "space_group": "R-3c", "property": "orbital make-up of the electronic states", "method": {"name": "r²SCAN, with Löwdin's projections of the states", "program": "our DFT code", "known_error": "In our tests on 61 crystals, our DFT code and VASP agreed within 0.05 eV on a centre and 1 point on a share nine times in ten, but another choice of orbitals often changes a share by 10 to 60% of itself, and typically moves a centre by 0.1 eV, or by 0.3 for an early metal's d and 0.7 for a metal's p."}, "notes": ["Our DFT code projects the states on free atoms' orbitals, made orthogonal by Löwdin's method, and our own script averages over energy, so counts and shares are approximate.", "A shell's centre is the mean energy of the middle 80% of its filled states, over all its element's atoms, and its marks are the means around their 10% and 90% points. Its count includes its share of the bonds, so a formally empty shell has one too.", "Energies are from the valence-band top, and states are counted down to −17 eV. A shell may have gaps between its marks, so its centre is a mean and needn't be a level. Weight in a distant band can pull a mark far out, and the centre too.", "The shares of the highest filled and the lowest empty state are means over any states that are degenerate with them. Those within 0.3 eV can differ, since a flatter band nearby can outweigh that state.", "The rest of the states lies in shells that aren't named, such as most elements' outer s, or in no orbital, as between the atoms.", "These states are calculated without spin–orbit coupling, which would split In 5p.", "The remaining notes are on the crystal's structure and ground state.", "The measured crystal that matches it was made under high pressure, and may be only metastable at normal pressure.", "A real form can lie above another if it is made at high pressure or temperature. DFT can also misrank two forms, as r²SCAN puts rutile above anatase, and hcp Co above bcc."], "caution": "Some of these results are doubtful; see the notes after them.", "structure": {"cell": {"a": 6.601, "c": 17.728}, "sites": [["In", "12c", 0, 0, 0.1455], ["S", "18e", 0.2995, 0, 0.25]], "relaxed_in": "r²SCAN", "starting_structure": "a measured one from the Crystallography Open Database"}, "values": {"filled_shells": {"In 5s": {"electrons_per_atom": 0.9, "centre_eV": -5.69, "lower_mark_eV": -12.4, "upper_mark_eV": -2.7}, "In 5p": {"electrons_per_atom": 1.5, "centre_eV": null, "lower_mark_eV": null, "upper_mark_eV": -1.3}, "S 3p": {"electrons_per_atom": 4.7, "centre_eV": -1.99, "lower_mark_eV": -5.0, "upper_mark_eV": -0.4}}, "shares_within_0.3_eV_of_the_valence_band_top_percent": {"S 3p": 96, "In 5p": 1, "the rest": 2}, "shares_within_0.3_eV_of_the_conduction_band_bottom_percent": {"In 5s": 60, "S 3p": 9, "In 5p": 1, "the rest": 30}, "shares_of_the_highest_filled_state_percent": {"S 3p": 98, "the rest": 2}, "shares_of_the_lowest_empty_state_percent": {"In 5s": 67, "the rest": 33}}, "ground_state": {"method": "r²SCAN", "program": "our DFT code", "energy_above_hull_meV_per_atom": 21, "magnetic_order": "none"}, "notes_on_the_results": {"notes": ["Part of In 5p lies far down, among the s bands, which pull its lower mark down to −12.6 eV, and can pull its centre too, which comes out at −5.64 eV, so neither is given as a value.", "At the conduction-band bottom the band is so light that few k-points lie near it, so the shares within 0.3 eV of it may be off by 10 points.", "The remaining notes are on the crystal's structure and ground state.", "The crystal lies 21 meV per atom above another structure of this formula, a measured one (COD 4000813) in space group I4_1/amd.", "At its size, the gap in r²SCAN is typically 20 to 40% too narrow, by our tests, and can be under half the real one."]}, "run_times": {"this_property": ["Our DFT code, r²SCAN single point with density of states (10 atoms, 5×5×5 k-mesh, 10×10×10 k-mesh for the density of states): 12 s on 16 vCPUs (AMD EPYC)."]}}